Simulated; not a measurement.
{"formula": "HfRu2Zn", "space_group": "P4/mmm", "property": "relaxed structure and formation energy", "method": {"name": "r²SCAN", "program": "dft", "known_error": "On alloys and other crystals with few anions or none in our tests, it missed measured formation enthalpies by 0.05 eV per atom and volumes by 1.5% on average. Its competing phases and elements may have used any of our builds. Put on one zero, their energies agreed within 0.13 meV per atom in nine of ten, but about one magnetic run in fifty ended in another state."}, "notes": ["A learned potential took the relaxation's first steps, and DFT finished it. No distortion of lower symmetry was looked for, except any that an order of spins or orbitals brings, so the crystal may be unstable against one.", "The values with spin–orbit coupling rest on a further run, with no atom moved. All the others leave it out.", "The hull is built from a list of measured and predicted phases of these elements, in the same method. Most of those were relaxed by a learned potential and then loosely by DFT, which in a few left the potential's cell as it was.", "In our tests the cohesive energies of 22 transition metals missed by 0.4 eV per atom on average, and a compound carries its elements' errors in proportion.", "The states at the Fermi level are averaged over about 0.1 eV.", "The formation energy is relative to hcp Hf, hcp Ru and hcp Zn.", "Our list of phases has no other structure of this formula, so none was compared."], "structure": {"cell": {"a": 3.188, "c": 5.953}, "sites": [["Hf", "1a", 0, 0, 0], ["Ru", "2h", 0.5, 0.5, 0.2675], ["Zn", "1b", 0, 0, 0.5]], "relaxed_in": "r²SCAN", "before_relaxation": {"source": "a calculated one from the Alexandria database", "space_group": "P4/mmm", "cell": {"a": 3.203, "c": 6.029}, "sites": [["Hf", "1a", 0, 0, 0], ["Ru", "2h", 0.5, 0.5, 0.2669], ["Zn", "1b", 0, 0, 0.5]]}}, "values": {"formation_energy_eV_per_atom": -0.402, "energy_above_hull_meV_per_atom": 88, "cohesive_energy_eV_per_atom": 5.51, "band_gap_eV": 0.0, "states_at_fermi_level_per_eV_per_atom": 0.84, "unenhanced_sommerfeld_coefficient_mJ_per_K2_per_mol_of_atoms": 1.97, "density_g_per_cm3": 12.24, "volume_Å3_per_atom": 15.12, "magnetic_order": "none", "formation_energy_with_spin_orbit_eV_per_atom": -0.408, "band_gap_with_spin_orbit_eV": 0.0, "states_at_fermi_level_with_spin_orbit_per_eV_per_atom": 0.85, "dimensions_of_bonding": 3, "is_polar": false, "nearest_neighbours_Å": {"Ru–Zn": 2.65, "Hf–Ru": 2.76}, "neighbours": {"Hf": "8 Ru at 2.76 Å, 2 Zn at 2.98 Å and 4 Hf at 3.19 Å", "Ru": "4 Zn at 2.65 Å, 4 Hf at 2.76 Å and 6 Ru (1 at 2.77, 1 at 3.18 and 4 at 3.19 Å)", "Zn": "8 Ru at 2.65 Å and 2 Hf at 2.98 Å"}, "shortest_distances_of_other_pairs_Å": {"Zn–Zn": 3.19}, "lowest_mixture_of_other_formulas": [{"formula": "HfRu", "space_group": "Pm-3m", "share_of_atoms": 0.5, "formation_energy_eV_per_atom": -0.864, "structure_is_from": "the Materials Project"}, {"formula": "RuZn3", "space_group": "I4/mmm", "share_of_atoms": 0.333, "formation_energy_eV_per_atom": -0.175, "structure_is_from": "the Materials Project"}, {"formula": "Ru", "share_of_atoms": 0.167}], "energy_above_that_mixture_meV_per_atom": 88}, "notes_on_the_results": {"notes": ["No lower state came from starting with parallel or opposed spins."]}, "run_times": {"relaxation_and_ground_state": ["The learned potential PET-MAD, first guess at the structure, which DFT may not use (4 atoms): 12 s on 4 vCPUs (Intel Xeon).", "r²SCAN single point, 16 runs: from 7 s (4 atoms, 150 k-points, spin-polarised) to 17 s (8 atoms, 256 k-points, spin-polarised, light settings) on 4 vCPUs (AMD EPYC), summing to 3.4 min.", "r²SCAN relaxation (4 atoms, 576 k-points, 5 steps): 10 s on 4 vCPUs (AMD EPYC).", "r²SCAN relaxation (4 atoms, 3,468 k-points, 6 steps): 9 s on 16 vCPUs (AMD EPYC).", "r²SCAN single point with band energies (4 atoms, 720 k-points, bands at 325 k-points): 12 s on 4 vCPUs (AMD EPYC).", "r²SCAN single point with density of states (4 atoms, 2,250 k-points): 20 s on 4 vCPUs (AMD EPYC).", "r²SCAN+SOC single point with density of states (4 atoms, 2,250 k-points): 15 s on 16 vCPUs (AMD EPYC).", "Together these used 23 vCPU-minutes."]}}